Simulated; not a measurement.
{"material": "amorphous C₆₇Si₃₃ at 2.208 g/cm³", "nominal_atomic_percent": {"C": 67.0, "Si": 33.0}, "how_its_cells_were_made": "Learned potentials (NEPs) cooled 6 melts of about 100 atoms (starting temperature 3200 to 3900 K) at 28 to 480 K/ps, at the stated density. Of several coolings of each, the amorphous one of lowest energy was annealed by the learned potential PET-MAD. The amorphous ones were 4 from NEP89 and 1 from the NEP fitted to PBEsol. VASP, in r²SCAN+rVV10 without spin, then relaxed each glass's atoms at 0 K. Springs hindered gas molecules from forming while it was hot. The density is an input. So fast a quench leaves far more dangling bonds than a real film has, and the composition may really crystallise or unmix.", "remarks": ["Some of these results are doubtful; see the notes after them."], "cell": "Number 3 of 4. One cell's values scatter about the glass's.", "atoms_in_the_cell": {"C": 67, "Si": 33}, "structure": {"method": "A learned potential's quench, last relaxed in r²SCAN+rVV10 by our DFT code.", "cubic_cell_side_angstrom": 10.92, "positions_angstrom": {"C": [[9.04, 3.0, 9.7], [1.01, 0.25, 9.99], [1.33, 10.57, 4.13], [1.88, 8.27, 10.81], [5.67, 3.61, 1.19], [5.07, 10.69, 6.76], [6.25, 6.9, 8.83], [7.73, 7.92, 4.79], [0.61, 9.49, 6.18], [0.08, 8.46, 7.0], [1.36, 7.55, 3.11], [0.69, 4.98, 0.42], [0.93, 9.32, 4.85], [10.32, 4.64, 0.0], [7.42, 5.2, 5.85], [8.8, 5.49, 6.0], [7.18, 2.31, 4.87], [10.22, 3.72, 9.8], [3.92, 8.24, 7.82], [5.19, 9.86, 4.3], [0.99, 6.15, 1.22], [9.07, 6.3, 1.47], [0.84, 7.94, 4.33], [8.05, 4.1, 0.79], [1.06, 0.97, 4.89], [1.21, 6.21, 2.62], [1.96, 10.5, 2.92], [0.86, 7.37, 0.35], [8.42, 7.18, 7.76], [5.77, 2.47, 0.36], [0.07, 6.96, 5.05], [9.26, 7.15, 0.3], [10.43, 7.32, 6.31], [2.98, 8.72, 0.61], [8.04, 3.11, 10.69], [8.18, 9.09, 5.17], [0.81, 5.12, 3.55], [6.86, 4.27, 1.53], [1.21, 3.75, 3.45], [7.03, 7.06, 7.67], [4.1, 6.01, 10.4], [10.86, 5.58, 4.62], [4.6, 0.02, 1.58], [10.06, 0.19, 0.95], [10.29, 7.87, 9.29], [8.7, 10.2, 5.53], [3.44, 4.94, 10.87], [0.19, 8.56, 8.42], [0.56, 3.3, 9.09], [10.5, 7.54, 10.67], [5.59, 10.47, 9.92], [8.95, 7.5, 8.99], [9.18, 4.98, 0.87], [9.29, 0.39, 5.92], [0.01, 0.14, 0.08], [8.22, 7.26, 10.19], [9.26, 6.67, 6.7], [3.62, 3.06, 4.9], [7.33, 1.59, 3.78], [9.88, 3.3, 5.36], [5.21, 10.31, 5.53], [3.1, 9.55, 8.21], [7.39, 0.77, 2.76], [6.84, 6.94, 10.12], [4.52, 3.89, 5.56], [9.89, 4.71, 5.34], [6.97, 2.19, 10.66]], "Si": [[8.33, 10.84, 1.33], [4.71, 1.02, 10.86], [0.24, 2.54, 4.34], [4.4, 6.58, 8.67], [5.43, 7.08, 0.46], [6.36, 3.98, 4.97], [5.0, 9.72, 8.33], [8.59, 2.1, 6.1], [3.37, 0.34, 7.35], [2.32, 1.46, 10.73], [4.1, 7.27, 6.09], [0.28, 1.39, 8.6], [1.94, 3.53, 7.71], [2.95, 3.05, 3.1], [2.97, 0.87, 2.09], [8.19, 7.0, 2.96], [1.61, 9.41, 9.31], [7.27, 8.82, 1.82], [7.33, 0.43, 10.08], [2.52, 8.82, 2.41], [8.82, 1.59, 8.5], [5.95, 10.49, 2.76], [1.91, 3.83, 10.47], [3.68, 2.16, 8.8], [2.42, 1.99, 5.89], [4.08, 4.48, 1.7], [3.71, 5.04, 6.93], [4.71, 9.41, 0.42], [0.19, 0.35, 6.44], [4.15, 8.31, 4.0], [6.74, 5.24, 3.09], [4.9, 6.48, 2.64], [6.51, 6.86, 5.92]]}}, "density": {"method": "It's an input.", "g_per_cm3": 2.21}, "pressure": {"method": "The static pressure at that density, in r²SCAN+rVV10 by our DFT code.", "known_error": "It was within 1.5 GPa of VASP's in 19 films. It depends on the quench, and isn't a prediction of a deposited film's stress.", "gpa": -1.9}, "thermal_conductivity": {"method": "Calculated by the harmonic theory of Allen and Feldman, in r²SCAN+rVV10 without spin, by our plane-wave PAW DFT code. That relaxed the cell's atoms again at its volume, to 0.003 eV/Å, and found its force constants by perturbation theory, at 500 eV and the k-point (¼, ¼, ¼). They were interpolated to 4×4×4 wavevectors. The long-ranged forces of the Born charges are left out in this cell, where the filled and empty levels at that k-point, which may be a defect's, lie within 0.5 eV, and the levels there are smeared by 0.05 eV. A mode's diffusivity sums its couplings to the others by the heat flux, and we gave that sum's delta function a Gaussian's standard deviation of 1.7 meV, which is four spacings of the lower half of the modes. The modes have Bose–Einstein statistics, and the structure is frozen at every temperature. Anharmonicity, the long free paths of sound waves, any electrons' heat and a film's interfaces are left out.", "known_error": "It failed its check, and can read far too low. For 17 films of silicon nitride, silicon and carbon at room temperature, it gave a median 0.7 of the measured value, and 0.4 to 1.0 for eight in ten. It told them apart no better than one constant does. Hydrogenated silicon came out at a third of the measured value, and a bulk diamond-like carbon at under a tenth. Three carbon films read 0.8 to 1.5 at room temperature, and 0.4 to 0.9 at 100 K.", "cautions": ["Some of these results are doubtful; see the notes after them."], "at_300_k_w_per_m_k": 0.926, "along_x_y_and_z_at_300_k_w_per_m_k": [0.847, 0.996, 0.935], "by_temperature_w_per_m_k": {"100 K": 0.408, "150 K": 0.613, "200 K": 0.757, "250 K": 0.856, "300 K": 0.926, "400 K": 1.01, "500 K": 1.06, "600 K": 1.1}, "notes_on_the_results": {"cautions": ["In this cell, halving or doubling the Gaussian changes the value at 100 K by 12%."]}}, "notes_on_the_results": {"remarks": ["1 of the 6 melts ended with crystallites or stacked layers, and is left out.", "One melt gave no relaxation. The relaxation stalled."]}, "run_times": ["r²SCAN+rVV10 relaxation, perturbation theory and Allen–Feldman sums in our DFT code (100 atoms): 459 s on 16 vCPUs (AMD EPYC)."]}